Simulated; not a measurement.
{"formula": "La2IrSn4", "space_group": "Amm2", "property": "Bader charges", "method": {"name": "r²SCAN, with Bader's analysis of the density", "program": "our DFT code", "known_error": "In our tests on over 100 crystals, our DFT code's and VASP's mean charges of an element differed by 0.01 e in the median, and by about 0.3 e at most, in perchlorates, where our DFT code's match a calculation with all the electrons."}, "notes": ["Sites are numbered by element in the order of the structure's list, and are given only where an element's atoms differ by 0.05 e or more.", "A Bader charge is not an oxidation state: in a salt it's usually smaller, and in an alloy it also counts how the atoms share the space.", "Our own script averages the atoms' charges, and gives any maximum of the density on a bond between two like atoms of a non-metal or metalloid to those atoms.", "Electrons between the atoms, as in an electride, count as an atom's unless the density has a maximum there.", "The values leave out spin–orbit coupling."], "values": {"mean_charges_e": {"La": 1.47, "Ir": -1.5, "Sn": -0.36}, "charges_of_unlike_sites_e": {"La1": 1.38, "La2": 1.56, "Sn1": -0.07, "Sn2": -0.6, "Sn3": -0.73, "Sn4": -0.04}, "mean_basin_volumes_Å3": {"La": 24.1, "Ir": 26.0, "Sn": 29.0}}, "structure": {"cell": {"a": 4.593, "b": 4.624, "c": 17.909}, "sites": [["La", "2a", 0, 0, 0], ["La", "2b", 0.5, 0, 0.2148], ["Ir", "2a", 0, 0, 0.7945], ["Sn", "2a", 0, 0, 0.367], ["Sn", "2a", 0, 0, 0.6506], ["Sn", "2b", 0.5, 0, 0.5475], ["Sn", "2b", 0.5, 0, 0.8664]], "relaxed_in": "r²SCAN", "starting_structure": "a calculated one from the Materials Project"}, "ground_state": {"method": "r²SCAN", "program": "our DFT code", "energy_above_hull_meV_per_atom": 50, "magnetic_order": "none"}, "notes_on_the_results": {"notes": ["The remaining notes are on the crystal's structure and ground state.", "The crystal lies 50 meV per atom above another structure of this formula, one built by analogy in space group Pnma."]}, "run_times": {"this_property": ["Our DFT code, r²SCAN single point with Bader charges (7 atoms, 448 k-points): 55 s on 4 vCPUs (AMD EPYC)."]}}